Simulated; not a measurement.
{"formula": "YNiRhSi2", "space_group": "I-4m2", "property": "plasma frequency and Fermi velocity", "method": {"name": "r²SCAN", "program": "The DFT code and BoltzTraP2 26.3.1", "known_error": "In our tests on 28 metals, its plasma frequencies missed the measured ones by 13% in the median and were mostly too high, most of all in the magnets Fe and FeSn, at 1.7 and 2.6 times the measured."}, "notes": ["BoltzTraP2 interpolated the bands from 1555 irreducible k-points. The sums over the Fermi surface are at 300 K, without spin–orbit coupling, averaged over magnetic domains. The plasma frequency is Drude's, unscreened. All electrons are taken to have one mean free path λ, which isn't calculated. Correlations that make electrons heavier are left out.", "These are the figures of the magnetic order that is given, and can change much with that order."], "caution": "The crystal's structure or ground state is in some doubt; see the notes after the results.", "values": {"plasma_frequency_eV": 3.67, "rms_fermi_velocity_1e5_m_per_s": 4.33, "resistivity_times_mean_free_path_1e-16_ohm_m2": 18.3, "lowest_plasma_frequency_eV": 2.94, "highest_plasma_frequency_eV": 4.81, "resistivity_times_mean_free_path_along_best_axis_1e-16_ohm_m2": 12.2, "resistivity_times_mean_free_path_along_worst_axis_1e-16_ohm_m2": 24.4}, "structure": {"cell": {"a": 3.967, "c": 9.887}, "sites": [["Y", "2a", 0, 0, 0], ["Ni", "2c", 0, 0.5, 0.25], ["Rh", "2d", 0, 0.5, 0.75], ["Si", "4e", 0, 0, 0.3782]], "relaxed_in": "r²SCAN", "starting_structure": "a calculated one from the Open Quantum Materials Database"}, "ground_state": {"method": "r²SCAN", "program": "dft", "energy_above_hull_meV_per_atom": 39, "magnetic_order": "antiferromagnetic", "kind_of_order_is_decided_in_this_method": false}, "notes_on_the_results": {"notes": ["The plasma frequency is 2.94 eV in the ab plane and 4.81 along c, with a root mean square of 3.67. On their own k-mesh, these sums have 0.43 states per eV and atom at the Fermi level.", "The resistivity times λ is 24.4 × 10⁻¹⁶ Ω m² in the ab plane and 12.2 along c, with a harmonic mean of 18.3.", "The remaining notes are on the crystal's structure and ground state.", "The magnetic order is undecided, since the lowest states are too close to rank with confidence. DFT often gives a metal weak moments that the real one lacks, so this one's may not be real."]}, "run_times": {"this_property": ["r²SCAN single point with band energies, 9 runs (10 atoms, 600 k-points, spin-polarised): from 33 s (bands at 100 k-points) to 59 s (bands at 519 k-points) on 16 vCPUs (AMD EPYC), summing to 6.8 min.", "BoltzTraP2, band interpolation and Boltzmann transport, 4 runs (10 atoms, 16 bands): from 5 s (100 irreducible k-points) to 17 s (1,555 irreducible k-points) on 4 vCPUs (AMD EPYC), summing to 38 s.", "Together these used 1.9 vCPU-hours."]}}